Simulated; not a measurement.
{"formula": "Au8Sb", "space_group": "I4/mmm", "property": "optical response and colour of a metal", "method": {"name": "r²SCAN", "program": "dft", "known_error": "In our tests on 21 metals, its reflectance near 633 nm missed the measured one by 4 percentage points in the median, but by 19 to 28 in copper, TiN and AuAl₂, and in an earlier test by 38 in VN."}, "notes": ["The spectrum is that of independent particles, without local fields or spin–orbit coupling. The free electrons' damping isn't calculated, but taken as 0.1 eV. The transitions between bands are smeared by 0.1 eV, and their lifetimes, which would smooth peaks and dips, are left out.", "A reflectance is a flat surface's at normal incidence, and the colour is that of its mirror reflection in daylight. They and ε are means over polarisations. The film is free-standing and has that mean ε, and the sunlight is AM1.5G. The sphere is far smaller than the wavelength, and a value for a range is a mean over photon energy.", "r²SCAN puts the filled d bands of Au too high, so any transitions from them begin too low, in a true metal by some tenths of an eV.", "The lowest plasmon is taken as the first energy at which ε₁ rises through zero with an ε₂ under 2, or under 5 if that zero is sharp."], "values": {"unscreened_plasma_energy_of_free_electrons_eV": 5.99, "least_unscreened_plasma_energy_over_polarisations_eV": 5.69, "polarisation_of_plasmon_and_onset": "along c", "lowest_plasmon_eV": null, "interband_onset_eV": null, "reflectance_percent": {"450 nm": 57, "550 nm": 69, "633 nm": 76, "650 nm": 76}, "permittivity_at_633_nm": {"ε1": -17, "ε2": 13}, "interband_ε2": {"0.5 eV": 94, "0.75 eV": 84, "1 eV": 64, "1.25 eV": 33, "1.5 eV": 22, "2 eV": 12, "3 eV": 8.4, "5 eV": 5.3}, "plasmonic_quality_−ε1/ε2_at_633_nm": 1.3, "colour_CIELAB": {"L*": 87, "a*": 1, "b*": 11, "C*": 11}, "sunlight_absorbed_by_an_opaque_piece_percent": 26, "daylight_through_a_10_nm_film_percent": 32, "width_of_hyperbolic_range_eV": 0.0, "absorption_of_a_small_sphere_in_water_um2_per_um3": {"400 to 700 nm": 22, "700 to 1350 nm": 2.5}, "mean_interband_ε2_from_800_to_2500_nm": 58}, "structure": {"cell": {"a": 8.921, "c": 4.151}, "sites": [["Au", "8h", 0.3296, 0.3296, 0], ["Au", "8i", 0.3372, 0, 0], ["Sb", "2a", 0, 0, 0]], "relaxed_in": "r²SCAN", "starting_structure": "a calculated one from the Alexandria database"}, "ground_state": {"method": "r²SCAN", "program": "dft", "energy_above_hull_meV_per_atom": 70, "magnetic_order": "none"}, "notes_on_the_results": {"notes": ["The free electrons' plasma energy is 5.99 eV (5.7 across c and 6.6 along c). The plasmon is given for light polarised along c, where the crystal conducts best. That polarisation's ε₁ first rises through zero at 5.09 eV, but with an ε₂ of 4.9 that is too damped to count as a plasmon. With such a loss a zero counts only if its width is under a fifth of its energy, and this one's width is 3.11 eV. That polarisation has no plasmon up to 23 eV.", "For light polarised along c, the ε₂ of the transitions between bands is already over 1 at 0.3 eV, the lowest energy that is looked at, so no onset is given.", "The absorption of a small sphere of it in water has no strong, clear peak between 0.5 and 5 eV, but rises to 74 μm² per μm³ by 5 eV. The sphere's plasmon needs ε₁ near −3.5 and a small ε₂.", "From 5.93 eV to 6.45 eV, ε₁ is negative for one polarisation and positive for another, and that is the widest of several such stretches. But to count as hyperbolic it has to be larger in size than ε₂ in both, and no such range is 0.05 eV wide. Within that stretch it comes nearest at 6.15 eV, where ε is −0.17 + 5.6i across c and 0.19 + 5.7i along c."]}, "run_times": {"this_property": ["r²SCAN single point with independent-particle optics (9 atoms, 375 k-points, 135 bands, k·p interpolation between the k-points): 91 s on 4 vCPUs (AMD EPYC)."]}}